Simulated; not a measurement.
{"formula": "Mg3Cr2Si3O12", "space_group": "Ia-3d", "property": "refractive index and optical absorption", "method": {"name": "r²SCAN+U by independent particles, moved to HSE06's gap, without excitons, local fields, phonons or spin–orbit coupling", "program": "dft", "known_error": "We have no test on magnets, and in our tests on 54 other crystals with direct gaps over 1.2 eV, it missed the refractive index measured below the gap by 3% on average."}, "notes": ["In a magnet one shift for all transitions is crude, and those within an ion's own shell, which colour many such crystals, are missing.", "The onsets share the error of HSE06's gap. In our tests on 44 magnetic insulators of 3d metals, HSE06 missed the measured gap, mostly an edge of absorption, by 0.7 eV on average, and was usually too wide.", "The remaining notes are on the crystal's structure and ground state.", "In our tests on oxides, the gap in r²SCAN with a U missed measured ones by 0.5 eV on average, and was about as often too wide as too narrow.", "r²SCAN+U can choose the wrong magnetic order, or give one to a crystal that really has none."], "caution": "The crystal's structure or ground state is in some doubt; see the notes after the results.", "values": {"refractive_index_at_long_wavelengths": 1.78, "electronic_permittivity": 3.18, "refractive_index_at_589_nm": 1.8, "abbe_number": 56, "onset_of_direct_absorption_at_1_per_μm_eV": 5.69, "onset_above_band_gap_eV": 0.1, "onset_of_direct_absorption_at_10_per_μm_eV": 6.92, "direct_absorption_at_589_nm_per_μm": 0, "efficiency_of_an_ideal_solar_cell_0.5_μm_thick_by_direct_absorption_percent": 0.0}, "structure": {"cell": {"a": 11.609}, "sites": [["Mg", "24c", 0.125, 0, 0.25], ["Cr", "16a", 0, 0, 0], ["Si", "24d", 0.375, 0, 0.25], ["O", "96h", 0.0338, 0.0541, 0.657]], "relaxed_in": "r²SCAN+U (U = 1 eV on Cr)", "starting_structure": "a calculated one from the Materials Project"}, "ground_state": {"method": "r²SCAN+U", "program": "dft", "energy_above_hull_meV_per_atom": 49, "magnetic_order": "antiferromagnetic", "kind_of_order_is_decided_in_this_method": false}, "notes_on_the_results": {"notes": ["Every transition is moved up by 1.58 eV, which makes the least direct gap 5.59 eV, as in HSE06. That is also its band gap.", "The transition across r²SCAN+U's least direct gap, at H, is forbidden or nearly so: its Kane energy 2|p|²/m is under 0.01 eV. The first transition at that point whose mean Kane energy is 1 eV or more lies 1.70 eV higher.", "Up to 13 eV, the mean ε₂, smoothed by 0.1 eV, has 6 peaks, of which the lowest in energy and the most prominent are 0.43 at 5.9 eV, 3.3 at 8.0 eV, 3.2 at 8.7 eV and 2.5 at 11.0 eV.", "The remaining notes are on the crystal's structure and ground state.", "The magnetic order is undecided, since the lowest states are too close to rank with confidence.", "The gap depends on the order: in r²SCAN+U and on the same k-points, another state, with a net moment of 1.5 μB per formula unit, has a gap that is 0.15 eV narrower."]}, "run_times": {"this_property": ["HSE06 single point with band energies (80 atoms, 2×2×2 k-mesh, bands at 1 k-point, spin-polarised): 50 s on 32 vCPUs (AMD EPYC).", "r²SCAN+U single point with independent-particle optics (80 atoms, 4×4×4 k-mesh, 515 bands, k·p interpolation between the k-points, spin-polarised): 2.0 min on 16 vCPUs (AMD EPYC).", "r²SCAN+U single point with independent-particle optics (80 atoms, 4×4×4 k-mesh, 1 k-point for the optics, 160 empty bands, spin-polarised): 2.1 min on 16 vCPUs (AMD EPYC).", "Together these used 93 vCPU-minutes."]}}